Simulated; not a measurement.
{"formula": "RbAgS", "space_group": "Cmcm", "property": "orbital make-up of the electronic states", "method": {"name": "r²SCAN+rVV10, with Löwdin's projections of the states", "program": "our DFT code", "known_error": "In our tests on 61 crystals, our DFT code and VASP agreed within 0.05 eV on a centre and 1 point on a share nine times in ten, but another choice of orbitals often changes a share by 10 to 60% of itself, and typically moves a centre by 0.1 eV, or by 0.3 for an early metal's d and 0.7 for a metal's p."}, "notes": ["Our DFT code projects the states on free atoms' orbitals, made orthogonal by Löwdin's method, and our own script averages over energy, so counts and shares are approximate.", "A shell's centre is the mean energy of the middle 80% of its filled states, over all its element's atoms, and its marks are the means around their 10% and 90% points. Its count includes its share of the bonds, so a formally empty shell has one too.", "Energies are from the valence-band top, and states are counted down to −12 eV, or −17 for Rb 4p and S 3p. A shell may have gaps between its marks, so its centre is a mean and needn't be a level. Weight in a distant band can pull a mark far out, and the centre too.", "The shares of the highest filled and the lowest empty state are means over any states that are degenerate with them. Those within 0.3 eV can differ, since a flatter band nearby can outweigh that state.", "These states are calculated without spin–orbit coupling, which would split Rb 4p.", "The remaining notes are on the crystal's structure and ground state.", "r²SCAN+rVV10 puts Cu's and Ag's filled d levels too high, so such a compound's gap is typically 0.6 to 1.1 eV too narrow, and can close."], "caution": "Some of these results are doubtful; see the notes after them.", "values": {"filled_shells": {"Rb 4p": {"electrons_per_atom": 6.0, "centre_eV": -10.74, "lower_mark_eV": -11.1, "upper_mark_eV": -10.5}, "Ag 4d": {"electrons_per_atom": 9.7, "centre_eV": -3.65, "lower_mark_eV": -4.6, "upper_mark_eV": -2.3}, "S 3p": {"electrons_per_atom": 5.1, "centre_eV": -1.8, "lower_mark_eV": -4.6, "upper_mark_eV": -0.5}}, "shares_within_0.3_eV_of_the_valence_band_top_percent": {"S 3p": 81, "Ag 4d": 15, "the rest": 4}, "shares_within_0.3_eV_of_the_conduction_band_bottom_percent": {"S 3p": 15, "Ag 4d": 9, "the rest": 76}, "shares_of_the_highest_filled_state_percent": {"S 3p": 85, "Ag 4d": 14, "the rest": 2}, "shares_of_the_lowest_empty_state_percent": {"S 3p": 12, "Ag 4d": 9, "the rest": 79}}, "structure": {"cell": {"a": 6.591, "b": 8.298, "c": 6.242}, "sites": [["Rb", "4c", 0, 0.3744, 0.25], ["Ag", "4a", 0, 0, 0], ["S", "4c", 0, 0.7858, 0.25]], "relaxed_in": "r²SCAN+rVV10", "starting_structure": "a calculated one from the Open Quantum Materials Database"}, "ground_state": {"method": "r²SCAN+rVV10", "program": "our DFT code", "energy_above_hull_meV_per_atom": 0, "magnetic_order": "none"}, "notes_on_the_results": {"notes": ["The highest energy at which Rb 4p holds most of the states is −10.38 eV, and the next band begins 5.30 eV above that.", "The rest of the states lies in shells that aren't named, such as most elements' outer s, or in no orbital, as between the atoms. At the conduction-band bottom it is so large that the named shells are a poor description. Most metals' empty p shells aren't projected on, so their neighbours' counts and shares take in part of that weight.", "The remaining notes are on the crystal's structure and ground state.", "An estimate puts this formula's other structure higher. It rests on a stored DFT result in our DFT code's r²SCAN, shifted by a fit to the scale of our DFT code's r²SCAN+rVV10. Only the shift depends on a structure that a learned potential relaxed."]}, "run_times": {"this_property": ["Our DFT code, r²SCAN+rVV10 single point with density of states (6 atoms, 100 k-points, 1,089-point k-mesh for the density of states): 9 s on 16 vCPUs (Intel Xeon)."]}}